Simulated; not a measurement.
{"formula": "Pu(HSO4)2(SO4)", "space_group": "P-1", "property": "electric field gradients and quadrupole couplings", "method": {"name": "r²SCAN+U (U = 1 eV on Pu)", "program": "dft", "known_error": "In our tests on 74 crystals, none a known magnet or with a U, 83 quadrupole couplings lay typically 10% from the measured ones, but small ones can be far off, and in four salts with nearly degenerate d orbitals Fe's Mössbauer splittings were mostly 1.6 to 3 times too large."}, "notes": ["The gradients are for atoms at rest. Vzz is the tensor's principal value of largest size. A coupling is the size of eQVzz/h, for the isotope's tabulated quadrupole moment Q (Stone, IAEA, INDC(NDS)-0833, 2021). A site's number counts its element's sites in the structure's order.", "Spin–orbit coupling is left out, which can move the gradients at and beside Pu. In our tests it moved some heavy elements' by next to nothing, and Bi's in Bi₂Se₃ by over half.", "The gradients are those of the magnetic state, whose order, uneven filling of the orbitals or slight distortion can give a site a gradient or an asymmetry that the structure's symmetry forbids. Where it makes a site's atoms differ, the largest is given. An NQR line leaves out the hyperfine field of that order, which would split it.", "Our tests had no ²H. Where water or a CH₃, NH₃ or NH₄ group turns, a measured coupling is an average, and can be far smaller.", "The remaining notes are on the crystal's structure and ground state.", "r²SCAN+U can choose the wrong magnetic order, or give one to a crystal that really has none."], "caution": "Some of these results are doubtful; see the notes after them.", "values": {"sites": {"Pu": {"Vzz_1e21_V_per_m2": null}, "H1": {"Vzz_1e21_V_per_m2": 3.53, "asymmetry": 0.12, "isotope": "2H", "quadrupole_coupling_size_MHz": 0.244, "highest_NQR_line_MHz": 0.19}, "H2": {"Vzz_1e21_V_per_m2": 2.15, "asymmetry": 0.16, "isotope": "2H", "quadrupole_coupling_size_MHz": 0.149, "highest_NQR_line_MHz": 0.117}, "S1": {"Vzz_1e21_V_per_m2": 2.84, "asymmetry": 0.22, "isotope": "33S", "quadrupole_coupling_size_MHz": 4.77, "highest_NQR_line_MHz": 2.4}, "S2": {"Vzz_1e21_V_per_m2": 3.5, "asymmetry": 0.39, "isotope": "33S", "quadrupole_coupling_size_MHz": 5.87, "highest_NQR_line_MHz": 3.01}, "S3": {"Vzz_1e21_V_per_m2": -2.57, "asymmetry": 0.41, "isotope": "33S", "quadrupole_coupling_size_MHz": 4.31, "highest_NQR_line_MHz": 2.21}, "O1": {"Vzz_1e21_V_per_m2": 14.1, "asymmetry": 0.27, "Vzz_axis": "towards a neighbouring S", "isotope": "17O", "quadrupole_coupling_size_MHz": 8.7, "highest_NQR_line_MHz": 2.57}, "O2": {"Vzz_1e21_V_per_m2": 14.1, "asymmetry": 0.15, "Vzz_axis": "towards a neighbouring S", "isotope": "17O", "quadrupole_coupling_size_MHz": 8.7, "highest_NQR_line_MHz": 2.6}, "O3": {"Vzz_1e21_V_per_m2": 14.3, "asymmetry": 0.11, "Vzz_axis": "towards a neighbouring S", "isotope": "17O", "quadrupole_coupling_size_MHz": 8.87, "highest_NQR_line_MHz": 2.65}, "O4": {"Vzz_1e21_V_per_m2": 14.2, "asymmetry": 0.1, "Vzz_axis": "towards a neighbouring S", "isotope": "17O", "quadrupole_coupling_size_MHz": 8.81, "highest_NQR_line_MHz": 2.64}, "O5": {"Vzz_1e21_V_per_m2": 15.6, "asymmetry": 0.88, "Vzz_axis": "at 44° to the line to its nearest atom, an H", "isotope": "17O", "quadrupole_coupling_size_MHz": 9.64, "highest_NQR_line_MHz": 2.6}, "O6": {"Vzz_1e21_V_per_m2": 14.1, "asymmetry": 0.2, "Vzz_axis": "towards a neighbouring S", "isotope": "17O", "quadrupole_coupling_size_MHz": 8.73, "highest_NQR_line_MHz": 2.6}, "O7": {"Vzz_1e21_V_per_m2": 13.9, "asymmetry": 0.17, "Vzz_axis": "towards a neighbouring S", "isotope": "17O", "quadrupole_coupling_size_MHz": 8.63, "highest_NQR_line_MHz": 2.57}, "O8": {"Vzz_1e21_V_per_m2": 14.9, "asymmetry": 0.81, "Vzz_axis": "at 50° to the line to its nearest atom, an H", "isotope": "17O", "quadrupole_coupling_size_MHz": 9.25, "highest_NQR_line_MHz": 2.53}, "O9": {"Vzz_1e21_V_per_m2": 13.1, "asymmetry": 0.17, "Vzz_axis": "towards a neighbouring S", "isotope": "17O", "quadrupole_coupling_size_MHz": 8.08, "highest_NQR_line_MHz": 2.41}, "O10": {"Vzz_1e21_V_per_m2": 14.2, "asymmetry": 0.07, "Vzz_axis": "towards a neighbouring S", "isotope": "17O", "quadrupole_coupling_size_MHz": 8.81, "highest_NQR_line_MHz": 2.64}, "O11": {"Vzz_1e21_V_per_m2": 13.8, "asymmetry": 0.23, "Vzz_axis": "towards a neighbouring S", "isotope": "17O", "quadrupole_coupling_size_MHz": 8.55, "highest_NQR_line_MHz": 2.54}, "O12": {"Vzz_1e21_V_per_m2": 14.4, "asymmetry": 0.15, "Vzz_axis": "towards a neighbouring S", "isotope": "17O", "quadrupole_coupling_size_MHz": 8.89, "highest_NQR_line_MHz": 2.66}}}, "structure": {"cell": {"a": 5.678, "b": 8.93, "c": 9.388, "alpha": 64.59, "beta": 87.9, "gamma": 89.4}, "sites": [["Pu", "2i", 0.2429, 0.3231, 0.3266], ["H", "2i", 0.1299, 0.7653, 0.0936], ["H", "2i", 0.4407, 0.1687, 0.7799], ["S", "2i", 0.2499, 0.3964, 0.6898], ["S", "2i", 0.2579, 0.6915, 0.9195], ["S", "2i", 0.2619, 0.8789, 0.4055], ["O", "2i", 0.0117, 0.429, 0.7364], ["O", "2i", 0.0685, 0.7161, 0.8105], ["O", "2i", 0.0613, 0.7664, 0.4881], ["O", "2i", 0.1992, 0.0456, 0.3895], ["O", "2i", 0.2192, 0.8165, 0.9924], ["O", "2i", 0.2746, 0.433, 0.5233], ["O", "2i", 0.258, 0.5248, 0.0441], ["O", "2i", 0.2751, 0.2091, 0.792], ["O", "2i", 0.3091, 0.8782, 0.2523], ["O", "2i", 0.43, 0.4819, 0.7356], ["O", "2i", 0.4821, 0.7466, 0.8318], ["O", "2i", 0.4728, 0.8218, 0.5026]], "relaxed_in": "r²SCAN+U (U = 1 eV on Pu)", "starting_structure": "a guess, made by putting other elements into another crystal's structure, and relaxing or resizing it with learned potentials"}, "ground_state": {"method": "r²SCAN+U", "program": "dft", "energy_above_hull_meV_per_atom": 0, "magnetic_order": "ferromagnetic", "kind_of_order_is_decided_in_this_method": false}, "notes_on_the_results": {"notes": ["In 10²¹ V/m², Vzz comes out as −17.0 (asymmetry 0.18) at Pu. That isn't given as a value, since the f shell may be partly filled, and this calculation can't be relied on for which of its orbitals are filled.", "By Löwdin's projections, O12's p orbital along the axis of Vzz holds 1.44 electrons, and the two across it 1.77 each on average; O5's p orbital along the axis of Vzz holds 1.37 electrons, and the two across it 1.79 each on average; O8's p orbital along the axis of Vzz holds 1.38 electrons, and the two across it 1.79 each on average. These counts move charge from anions to cations, so they compare only between sites with like neighbours, and to about 0.03 electron. In our tests such counts followed large changes of a gradient, but not always those of about 10%.", "Where the asymmetry is near 1, Vzz's sign and axis say little.", "The remaining notes are on the crystal's structure and ground state.", "The ground state's moments on plutonium are the spins alone, without the orbital moments that spin–orbit coupling brings. The real moments on plutonium, and their order, may be quite different, or they may vanish.", "The magnetic order is undecided, since the lowest states are too close to rank with confidence.", "The electrons with a U may settle in several states, and this is the lowest that a search found in this cell."]}, "run_times": {"this_property": ["r²SCAN+U single point with electric field gradients (36 atoms, 96 k-points, spin-polarised): 2.1 min on 16 vCPUs (Intel Xeon).", "r²SCAN+U single point (36 atoms, 96 k-points, spin-polarised): 2.0 min on 16 vCPUs (Intel Xeon).", "Together these used 66 vCPU-minutes."]}}